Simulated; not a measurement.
{"formula": "YPd6Sb", "space_group": "P4/mmm", "property": "relaxed structure and formation energy", "method": {"name": "r²SCAN", "program": "dft", "known_error": "On alloys and other crystals with few anions or none in our tests, it missed measured formation enthalpies by 0.05 eV per atom and volumes by 1.5% on average. Its competing phases and elements may have used any of our builds. Put on one zero, their energies agreed within 0.13 meV per atom in nine of ten, but about one magnetic run in fifty ended in another state."}, "notes": ["A learned potential took the relaxation's first steps, and DFT finished it. No distortion of lower symmetry was looked for, except any that an order of spins or orbitals brings, so the crystal may be unstable against one.", "The values with spin–orbit coupling rest on a further run, with no atom moved. All the others leave it out.", "The hull is built from a list of measured and predicted phases of these elements, in the same method. Most of those were relaxed by a learned potential and then loosely by DFT, which in a few left the potential's cell as it was.", "In our tests the cohesive energies of 22 transition metals missed by 0.4 eV per atom on average, and a compound carries its elements' errors in proportion.", "The states at the Fermi level are averaged over about 0.1 eV.", "A label such as Pd1 counts that element's sites, in the structure's order.", "The formation energy is relative to hcp Y (ferromagnetic in r²SCAN, unlike the real metal; the moments lower that metal by about 40 meV per Y atom), fcc Pd (ferromagnetic in r²SCAN, unlike the real metal; the moments lower that metal by about 10 meV per Pd atom) and rhombohedral Sb.", "Our list of phases has no other structure of this formula, so none was compared."], "values": {"formation_energy_eV_per_atom": -0.608, "energy_above_hull_meV_per_atom": 46, "cohesive_energy_eV_per_atom": 4.52, "band_gap_eV": 0.0, "states_at_fermi_level_per_eV_per_atom": 0.41, "unenhanced_sommerfeld_coefficient_mJ_per_K2_per_mol_of_atoms": 0.97, "density_g_per_cm3": 10.58, "volume_Å3_per_atom": 16.66, "magnetic_order": "none", "formation_energy_with_spin_orbit_eV_per_atom": -0.602, "band_gap_with_spin_orbit_eV": 0.0, "states_at_fermi_level_with_spin_orbit_per_eV_per_atom": 0.41, "dimensions_of_bonding": 3, "is_polar": false, "nearest_neighbours_Å": {"Pd–Pd": 2.82, "Pd–Sb": 2.85, "Y–Pd": 2.85}, "neighbours": {"Y": "12 Pd (4 at 2.85 and 8 at 2.89 Å) [cuboctahedron]", "Pd1": "2 Y at 2.85 Å, 2 Sb at 2.85 Å and 8 Pd at 2.88 Å [cuboctahedron]", "Pd2": "8 Pd (2 at 2.82 and 6 at 2.88 Å), 2 Sb at 2.86 Å and 2 Y at 2.89 Å [cuboctahedron]", "Sb": "12 Pd (4 at 2.85 and 8 at 2.86 Å) [cuboctahedron]"}, "lowest_mixture_of_other_formulas": [{"formula": "YPd3", "space_group": "Pm-3m", "share_of_atoms": 0.5, "formation_energy_eV_per_atom": -0.883, "structure_is_from": "the Materials Project"}, {"formula": "Pd20Sb7", "space_group": "R-3", "share_of_atoms": 0.45, "formation_energy_eV_per_atom": -0.439, "structure_is_from": "the Materials Project"}, {"formula": "Pd5Sb", "space_group": "C2/m", "share_of_atoms": 0.05, "formation_energy_eV_per_atom": -0.315, "structure_is_by_analogy": true}], "energy_above_that_mixture_meV_per_atom": 46}, "structure": {"cell": {"a": 5.703, "c": 4.099}, "sites": [["Y", "1a", 0, 0, 0], ["Pd", "2f", 0, 0.5, 0], ["Pd", "4k", 0.2526, 0.2526, 0.5], ["Sb", "1c", 0.5, 0.5, 0]], "relaxed_in": "r²SCAN", "before_relaxation": {"source": "a calculated one from the Alexandria database", "space_group": "P4/mmm", "cell": {"a": 5.766, "c": 4.117}, "sites": [["Y", "1a", 0, 0, 0], ["Pd", "2f", 0, 0.5, 0], ["Pd", "4k", 0.2527, 0.2527, 0.5], ["Sb", "1c", 0.5, 0.5, 0]]}}, "notes_on_the_results": {"notes": ["No lower state came from starting with parallel spins."]}, "run_times": {"relaxation_and_ground_state": ["The learned potential PET-MAD, first guess at the structure, which DFT may not use (8 atoms): 12 s on 4 vCPUs (AMD EPYC).", "r²SCAN single point, 5 runs (8 atoms): from 7 s (72 k-points, spin-polarised) to 15 s (648 k-points) on 4 vCPUs (AMD EPYC), summing to 55 s.", "r²SCAN relaxation (8 atoms, 300 k-points, 5 steps): 17 s on 4 vCPUs (AMD EPYC).", "r²SCAN single point with band energies (8 atoms, 320 k-points, bands at 163 k-points): 18 s on 4 vCPUs (AMD EPYC).", "r²SCAN single point with density of states (8 atoms, 175 k-points, 1,400-point k-mesh for the density of states): 15 s on 4 vCPUs (AMD EPYC).", "r²SCAN+SOC single point with density of states (8 atoms, 175 k-points, 1,400-point k-mesh for the density of states): 24 s on 16 vCPUs (AMD EPYC).", "Together these used 14 vCPU-minutes."]}}